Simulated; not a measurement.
{"formula": "MgAgZn", "space_group": "Imma", "property": "optical response and colour of a metal", "method": {"name": "r²SCAN", "program": "dft", "known_error": "In our tests on 21 metals, its reflectance near 633 nm missed the measured one by 4 percentage points in the median, but by 19 to 28 in copper, TiN and AuAl₂, and in an earlier test by 38 in VN."}, "notes": ["The spectrum is that of independent particles, without local fields or spin–orbit coupling. The free electrons' damping isn't calculated, but taken as 0.1 eV. The transitions between bands are smeared by 0.1 eV, and their lifetimes, which would smooth peaks and dips, are left out.", "A reflectance is a flat surface's at normal incidence, and the colour is that of its mirror reflection in daylight. They and ε are means over polarisations. The film is free-standing and has that mean ε, and the sunlight is AM1.5G. The sphere is far smaller than the wavelength, and a value for a range is a mean over photon energy. The dip is the lowest clear local minimum from 390 to 750 nm, and its place is only rough.", "r²SCAN puts the filled d bands of Ag too high, so any transitions from them begin too low, in a true metal by some tenths of an eV.", "The lowest plasmon is taken as the first energy at which ε₁ rises through zero with an ε₂ under 2, or under 5 if that zero is sharp. The strongest peak of energy loss can lie far higher. Over 8 eV ε₁ often grazes zero, so the plasmon can be many eV wide, and another zero could have counted. Its energy hasn't been tested against measurement."], "caution": "The crystal's structure or ground state is in some doubt; see the notes after the results.", "structure": {"cell": {"a": 5.142, "b": 5.462, "c": 7.43}, "sites": [["Mg", "4e", 0, 0.25, 0.6227], ["Ag", "4a", 0, 0, 0], ["Zn", "4c", 0.25, 0.25, 0.25]], "relaxed_in": "r²SCAN", "starting_structure": "a calculated one from the Alexandria database"}, "values": {"unscreened_plasma_energy_of_free_electrons_eV": 6.55, "least_unscreened_plasma_energy_over_polarisations_eV": 5.97, "polarisation_of_plasmon_and_onset": "along a", "lowest_plasmon_eV": 9.55, "interband_onset_eV": null, "reflectance_percent": {"450 nm": 68, "550 nm": 70, "633 nm": 76, "650 nm": 76}, "permittivity_at_633_nm": {"ε1": -19, "ε2": 17}, "dip_in_reflectance": {"wavelength_nm": 450, "reflectance_percent": 67}, "interband_ε2": {"0.5 eV": 44, "0.75 eV": 42, "1 eV": 53, "1.25 eV": 49, "1.5 eV": 33, "2 eV": 16, "3 eV": 10, "5 eV": 2.2}, "plasmonic_quality_−ε1/ε2_at_633_nm": 1.1, "colour_CIELAB": {"L*": 88, "a*": 3, "b*": 2, "C*": 3}, "sunlight_absorbed_by_an_opaque_piece_percent": 25, "daylight_through_a_10_nm_film_percent": 23, "width_of_hyperbolic_range_eV": 0.0, "absorption_of_a_small_sphere_in_water_um2_per_um3": {"400 to 700 nm": 13, "700 to 1350 nm": 2.6}, "mean_interband_ε2_from_800_to_2500_nm": 45}, "ground_state": {"method": "r²SCAN", "program": "dft", "energy_above_hull_meV_per_atom": 0, "magnetic_order": "none"}, "notes_on_the_results": {"notes": ["The free electrons' plasma energy is 6.55 eV (7.0 along a, 6.0 along b and 6.6 along c). The plasmon is given for light polarised along a, where the crystal conducts best. With the transitions between bands, the lowest plasmon lies at 9.55 eV, where that polarisation's ε₁ rises through zero and ε₂, with the free electrons' part, is 1.2.", "Up to 8 eV, the mean ε₂ of the transitions between bands has a local peak of 58 at 1.1 eV. For light polarised along a, the ε₂ of the transitions between bands is already over 1 at 0.3 eV, the lowest energy that is looked at, so no onset is given. A clear window, in which it stays under 1 just above the plasmon, is looked for only where the plasmon lies under 5 eV.", "At 633 nm, depending on the polarisation, it reflects 78% along a, 73% along b and 75% along c, a contrast of 5 points.", "The absorption of a small sphere of it in water has no strong, clear peak between 0.5 and 5 eV, but rises to 245 μm² per μm³ by 5 eV. The sphere's plasmon needs ε₁ near −3.5 and a small ε₂.", "The remaining notes are on the crystal's structure and ground state.", "Learned potentials relaxed some other structures of this formula and put them higher, and DFT didn't calculate them, so one may still be lower."]}, "run_times": {"this_property": ["r²SCAN single point with independent-particle optics (6 atoms, 576 k-points, 288-point k-mesh for the optics, 74 bands, k·p interpolation between the k-points): 51 s on 4 vCPUs (AMD EPYC)."]}}